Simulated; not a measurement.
{"formula": "Sc2O2S", "space_group": "P-3m1", "property": "orbital make-up of the electronic states", "method": {"name": "r²SCAN, with Löwdin's projections of the states", "program": "our DFT code", "known_error": "In our tests on 61 crystals, our DFT code and VASP agreed within 0.05 eV on a centre and 1 point on a share nine times in ten, but another choice of orbitals often changes a share by 10 to 60% of itself, and typically moves a centre by 0.1 eV, or by 0.3 for an early metal's d and 0.7 for a metal's p."}, "notes": ["Our DFT code projects the states on free atoms' orbitals, made orthogonal by Löwdin's method, and our own script averages over energy, so counts and shares are approximate.", "A shell's centre is the mean energy of the middle 80% of its filled states, over all its element's atoms, and its marks are the means around their 10% and 90% points. Its count includes its share of the bonds, so a formally empty shell has one too.", "What a shell has below the lowest energy that is counted, as in the 2s bands of N, O and F, is left out, so its count can be short.", "Energies are from the valence-band top, and states are counted down to −12 eV. A shell may have gaps between its marks, so its centre is a mean and needn't be a level. Weight in a distant band can pull a mark far out, and the centre too.", "The shares of the highest filled and the lowest empty state are means over any states that are degenerate with them. Those within 0.3 eV can differ, since a flatter band nearby can outweigh that state.", "The rest of the states lies in shells that aren't named, such as most elements' outer s, or in no orbital, as between the atoms. Most metals' empty p shells aren't projected on, so their neighbours' counts and shares take in part of that weight.", "The d shell of Sc is wide enough to take in part of the neighbours' states, so its weight in the filled states can be too high.", "The remaining notes are on the crystal's structure and ground state.", "The gap in r²SCAN is typically 20 to 30% too narrow, by our tests."], "structure": {"cell": {"a": 3.531, "c": 6.257}, "sites": [["Sc", "2d", "1/3", "2/3", 0.2866], ["O", "2d", "1/3", "2/3", 0.6294], ["S", "1a", 0, 0, 0]], "relaxed_in": "r²SCAN", "starting_structure": "a calculated one from the Alexandria database"}, "values": {"filled_shells": {"Sc 3d": {"electrons_per_atom": 1.3, "centre_eV": -3.57, "lower_mark_eV": -5.7, "upper_mark_eV": -1.5}, "O 2p": {"electrons_per_atom": 4.9, "centre_eV": -3.66, "lower_mark_eV": -5.0, "upper_mark_eV": -1.9}, "S 3p": {"electrons_per_atom": 4.9, "centre_eV": -2.11, "lower_mark_eV": -4.3, "upper_mark_eV": -0.8}}, "shares_within_0.3_eV_of_the_valence_band_top_percent": {"S 3p": 83, "O 2p": 8, "Sc 3d": 8, "the rest": 1}, "shares_within_0.3_eV_of_the_conduction_band_bottom_percent": {"Sc 3d": 91, "O 2p": 5, "the rest": 3}, "shares_of_the_highest_filled_state_percent": {"S 3p": 87, "O 2p": 8, "Sc 3d": 4, "the rest": 1}, "shares_of_the_lowest_empty_state_percent": {"Sc 3d": 93, "O 2p": 3, "the rest": 4}}, "ground_state": {"method": "r²SCAN", "program": "our DFT code", "energy_above_hull_meV_per_atom": 7, "magnetic_order": "none"}, "notes_on_the_results": {"notes": ["The remaining notes are on the crystal's structure and ground state.", "The crystal lies 7 meV per atom above another structure of this formula, a measured one (COD 1537470) in space group P6_3/mmc."]}, "run_times": {"this_property": ["Our DFT code, r²SCAN single point with density of states (5 atoms, 256 k-points, 2,916-point k-mesh for the density of states): 13 s on 4 vCPUs (AMD EPYC)."]}}